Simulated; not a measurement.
{"formula": "Ta2PtGa3", "space_group": "P6_3/mmc", "property": "plasma frequency and Fermi velocity", "method": {"name": "r²SCAN", "program": "The DFT code and BoltzTraP2 26.3.1", "known_error": "In our tests on 28 metals, its plasma frequencies missed the measured ones by 13% in the median and were mostly too high, most of all in the magnets Fe and FeSn, at 1.7 and 2.6 times the measured."}, "notes": ["BoltzTraP2 interpolated the bands from 585 irreducible k-points. The sums over the Fermi surface are at 300 K, without spin–orbit coupling. The plasma frequency is Drude's, unscreened. All electrons are taken to have one mean free path λ, which isn't calculated. Correlations that make electrons heavier are left out."], "structure": {"cell": {"a": 5.141, "c": 8.042}, "sites": [["Ta", "4f", "1/3", "2/3", 0.073], ["Pt", "2a", 0, 0, 0], ["Ga", "6h", 0.8266, 0.6532, 0.25]], "relaxed_in": "r²SCAN", "starting_structure": "a calculated one from the Alexandria database"}, "values": {"plasma_frequency_eV": 3.19, "rms_fermi_velocity_1e5_m_per_s": 4.33, "resistivity_times_mean_free_path_1e-16_ohm_m2": 23.7, "lowest_plasma_frequency_eV": 2.89, "highest_plasma_frequency_eV": 3.7, "resistivity_times_mean_free_path_along_best_axis_1e-16_ohm_m2": 19.0, "resistivity_times_mean_free_path_along_worst_axis_1e-16_ohm_m2": 27.1}, "ground_state": {"method": "r²SCAN", "program": "dft", "energy_above_hull_meV_per_atom": 55, "magnetic_order": "none"}, "notes_on_the_results": {"notes": ["The plasma frequency is 2.89 eV in the ab plane and 3.70 along c, with a root mean square of 3.19. On their own k-mesh, these sums have 0.32 states per eV and atom at the Fermi level.", "The resistivity times λ is 27.1 × 10⁻¹⁶ Ω m² in the ab plane and 19.0 along c, with a harmonic mean of 23.7."]}, "run_times": {"this_property": ["r²SCAN single point with band energies (12 atoms, 320 k-points, bands at 48 k-points): 16 s on 4 vCPUs (AMD EPYC).", "r²SCAN single point with band energies, 6 runs (12 atoms, 320 k-points): from 8 s (bands at 105 k-points) to 44 s (bands at 320 k-points) on 16 vCPUs, summing to 1.9 min.", "BoltzTraP2, band interpolation and Boltzmann transport, 4 runs (12 atoms): from 3 s (4 bands, 105 irreducible k-points) to 7 s (5 bands, 585 irreducible k-points) on 4 vCPUs (AMD EPYC), summing to 19 s.", "Together these used 33 vCPU-minutes."]}}